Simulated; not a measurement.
{"formula": "Co3Fe(PO4)4", "space_group": "Pm", "property": "effective masses", "method": {"name": "r²SCAN+U without spin–orbit coupling or phonons, as the bare bands' conductivity masses, averaged over each edge's carriers at 300 K", "program": "The DFT code and BoltzTraP2 26.3.1"}, "notes": ["A carrier's mass is the harmonic mean over directions.", "The distance to the next band is the least at one k-point, among the states within 0.1 eV of the edge.", "A density-of-states mass is that of one band with both spins which would hold as many carriers.", "The moments are held in their order, which a real crystal may have lost at 300 K. Another order, even of nearly the same energy, can halve or double a heavy mass.", "Values are capped at 50 mₑ. A heavier mass is only rough, and the interpolation's noise can make it far too light.", "These masses can depend strongly on the U, and with the same U two codes differed by a quarter in one of our tests. Real carriers in such a crystal may hop as small polarons, which are left out.", "Coordinates of k are in the reciprocal axes of the conventional cell.", "The remaining notes are on the crystal's structure and ground state.", "In our tests on oxides, the gap in r²SCAN with a U missed measured ones by 0.5 eV on average, and was about as often too wide as too narrow.", "r²SCAN+U can choose the wrong magnetic order, or give one to a crystal that really has none."], "caution": "Some of these results are doubtful; see the notes after them.", "values": {"electron_mass_mₑ": 22, "electron_masses_by_direction_mₑ": {"normal to the bc plane": 8.2, "along c": "over 50", "along b": "over 50"}, "electron_density_of_states_mass_mₑ": 10, "effective_density_of_conduction_states_at_300_K_per_cm3": 8.3e+20, "conduction_bottom_at": "zone-boundary point k = (0.5, 0.5, −0.5)", "distance_to_the_next_conduction_band_of_its_spin_eV": 0.05, "distance_to_the_conduction_bottom_of_the_other_spin_eV": 0.05, "hole_mass_mₑ": 6.7, "hole_masses_by_direction_mₑ": {"along b": 4.7, "at 3° from [10−1]": 6.7, "at 23° from the normal to the bc plane": 12}, "hole_density_of_states_mass_mₑ": 8.8, "effective_density_of_valence_states_at_300_K_per_cm3": 6.5e+20, "valence_top_at": "near k = (0.36, 0, −0.04)", "distance_to_the_next_valence_band_of_its_spin_eV": 0.0, "distance_to_the_valence_top_of_the_other_spin_eV": 0.03}, "structure": {"cell": {"a": 4.801, "b": 5.819, "c": 9.661, "beta": 90.58}, "sites": [["Co", "1a", 0, 0, 0], ["Co", "1a", 0.403, 0, 0.503], ["Co", "1b", 0.4965, 0.5, 0.9616], ["Fe", "1b", 0.8954, 0.5, 0.4597], ["P", "1a", 0.5581, 0, 0.8251], ["P", "1a", 0.8469, 0, 0.3236], ["P", "1b", 0.0639, 0.5, 0.1368], ["P", "1b", 0.3376, 0.5, 0.6406], ["O", "1a", 0.1598, 0, 0.353], ["O", "1a", 0.2457, 0, 0.8523], ["O", "1a", 0.5996, 0, 0.668], ["O", "1a", 0.8007, 0, 0.1673], ["O", "1b", 0.1105, 0.5, 0.2921], ["O", "1b", 0.2898, 0.5, 0.7969], ["O", "1b", 0.6467, 0.5, 0.6132], ["O", "1b", 0.7503, 0.5, 0.1073], ["O", "2c", 0.2129, 0.2933, 0.0666], ["O", "2c", 0.1849, 0.2945, 0.5693], ["O", "2c", 0.7108, 0.2063, 0.8935], ["O", "2c", 0.6979, 0.2059, 0.3947]], "relaxed_in": "r²SCAN+U (U = 2.3 eV on Co and 2.5 eV on Fe)", "starting_structure": "a calculated one from the Materials Project"}, "ground_state": {"method": "r²SCAN+U", "program": "dft", "energy_above_hull_meV_per_atom": 44, "magnetic_order": "ferrimagnetic", "kind_of_order_is_decided_in_this_method": false}, "notes_on_the_results": {"notes": ["Electrons, whose edge lies at the zone-boundary point k = (0.5, 0.5, −0.5): 8.25 mₑ normal to the bc plane, 120 along c and 180 along b, with a harmonic mean of 22.2. Their density-of-states mass, that of one band with both spins which would hold as many carriers as all their valleys do, is 10.3 mₑ. At the edge's own wavevector, the next band of its spin lies 0.20 eV higher. Among the states within 0.1 eV of the edge, that vertical distance falls to about 0.05 eV. The other spin's edge lies about 0.05 eV higher.", "HSE06 puts the conduction bottom at zone-boundary point k = (0.5, 0, 0), so the electrons' masses may differ from these.", "HSE06 puts the valence top at zone-boundary point k = (0.5, 0, −0.5), so the holes' masses may differ from these.", "The gap of these bands, 1.54 eV, is well under HSE06's, 2.83, but HSE06 can overstate the gaps of such compounds, so either may be the nearer.", "The remaining notes are on the crystal's structure and ground state.", "The magnetic order is undecided, since the lowest states are too close to rank with confidence."], "on_the_method": {"known_error": "We have no test on magnets or on bands as narrow as its electrons' and holes', whose masses depend strongly on the functional and the U, and whose real carriers often hop as small polarons."}}, "run_times": {"this_property": ["r²SCAN+U single point with band energies, 6 runs (24 atoms, 168 k-points, spin-polarised): from 31 s (bands at 1 k-point) to 2.7 min (bands at 320 k-points) on 16 vCPUs (AMD EPYC), summing to 8.8 min.", "BoltzTraP2, band interpolation and Boltzmann transport (24 atoms, 17 bands, 579 irreducible k-points): 9 s on 4 vCPUs (AMD EPYC).", "Together these used 2.4 vCPU-hours."]}}